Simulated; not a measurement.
{"formula": "NpTa3O10", "space_group": "Fddd", "property": "refractive index and optical absorption", "method": {"name": "r²SCAN by independent particles, moved to HSE06's gap, without excitons, local fields, phonons or spin–orbit coupling", "program": "dft", "known_error": "We have no test on magnets, and in our tests on 54 other crystals with direct gaps over 1.2 eV, it missed the refractive index measured below the gap by 3% on average."}, "notes": ["Spin–orbit coupling, which is left out, splits a partly filled f shell, and may change the gap and this spectrum markedly.", "The onsets share the error of HSE06's gap. We have no test on such magnets, and in our tests on four magnetic dioxides of actinides HSE06 missed the measured gap by 0.3 eV on average.", "The remaining notes are on the crystal's structure and ground state.", "A partly filled 5f shell has several states in r²SCAN, and a calculation can end in one that is up to 0.1 eV per atom above the lowest, with another gap and another ranking of the magnetic orders.", "The ground state's moments on neptunium are the spins alone, without the orbital moments that spin–orbit coupling brings. The real moments on neptunium, and their order, may be quite different, or they may vanish.", "r²SCAN puts the filled 5f levels of neptunium too high and the empty ones too low, so the real gap may be much wider than r²SCAN's, as it was by 1.5 to 2 eV in our tests of three dioxides.", "r²SCAN can choose the wrong magnetic order, or give one to a crystal that really has none."], "caution": "Some of these results are doubtful; see the notes after them.", "structure": {"origin_choice": 2, "cell": {"a": 7.443, "b": 12.869, "c": 15.883}, "sites": [["Np", "8a", 0.125, 0.125, 0.125], ["Ta", "8b", 0.125, 0.125, 0.625], ["Ta", "16g", 0.125, 0.125, 0.3857], ["O", "16f", 0.125, 0.3295, 0.125], ["O", "16g", 0.125, 0.125, 0.0086], ["O", "16g", 0.125, 0.125, 0.5014], ["O", "32h", 0.0712, 0.2729, 0.8782]], "relaxed_in": "r²SCAN", "starting_structure": "a guess, made by putting other elements into another crystal's structure, and relaxing or resizing it with learned potentials"}, "values": {"refractive_index_at_long_wavelengths": 2.01, "electronic_permittivity": 4.03, "refractive_index_at_589_nm": 2.04, "refractive_index_at_589_nm_by_polarisation": {"along a": 2.01, "along b": 2.0, "along c": 2.12}, "birefringence_at_long_wavelengths": 0.114, "birefringence_at_589_nm": 0.119, "abbe_number": 41, "onset_of_direct_absorption_at_1_per_μm_eV": 4.61, "onset_above_band_gap_eV": 0.56, "onset_of_direct_absorption_at_10_per_μm_eV": 6.3, "direct_absorption_at_589_nm_per_μm": 0, "efficiency_of_an_ideal_solar_cell_0.5_μm_thick_by_direct_absorption_percent": 0.0}, "ground_state": {"method": "r²SCAN", "program": "dft", "energy_above_hull_meV_per_atom": 0, "magnetic_order": "antiferromagnetic"}, "notes_on_the_results": {"notes": ["Every transition is moved up by 2.24 eV, which makes the least direct gap 4.05 eV, as in HSE06. That is also its band gap.", "The transition across r²SCAN's least direct gap is forbidden or nearly so: its Kane energy 2|p|²/m is under 0.01 eV. The first transition at that point whose mean Kane energy is 1 eV or more lies 2.73 eV higher.", "Direct absorption that is under 1 per μm, but can still matter in a thick piece, begins at the least direct gap of 4.05 eV.", "Some polarisation reaches 1 per μm at 4.51 eV, but from 4.86 to 5.29 eV none does, and only at 5.73 eV do they all. By axis, it is first reached at 4.61 eV along a, 4.51 eV along b and 5.73 eV along c. In between, the strongest absorption falls back to 0.18 per μm, at 4.70 eV.", "Up to 11 eV, the mean ε₂, smoothed by 0.1 eV, has a peak of 7.5 at 8.0 eV.", "The shift exceeds the gap that it corrects, so the strength of the absorption near the edge is uncertain. Where that absorption is strong, the index is uncertain too, even at long wavelengths. In a magnet one shift for all transitions is crude, and those within an ion's own shell, which colour many such crystals, are missing. Its magnetic order, with its orbitals, has less symmetry than the given structure, and so adds to any difference between polarisations. Domains, or warmth, would average that part out. With Np, spin–orbit coupling could lower the edge by anything from almost nothing to about 1.2 eV, and no value from this spectrum is corrected for that. If p, d or f levels of Np form a band edge, spin–orbit coupling mixes them, which can brighten a weak or forbidden transition, though not one that parity forbids, and can shrink the spread between polarisations. r²SCAN misplaces the f levels of Np, so the transitions from or to them are unreliable.", "A weaker band lies below the main absorption, and the onset at 1 per μm may be either's.", "The remaining notes are on the crystal's structure and ground state.", "In its magnetic order, a distortion strains the crystal by up to 0.3% and shifts atoms by up to 0.03 Å, which is averaged out in the structure that is given."]}, "run_times": {"this_property": ["HSE06 single point with band energies, 2 runs (56 atoms, 12 k-points, bands at 7 k-points, spin-polarised): 21 to 25 min each on 32 vCPUs (Intel Xeon).", "PBEsol+U single point, 2 runs (56 atoms, 6 k-points, spin-polarised): 96 s to 5.3 min each on 4 vCPUs (Intel Xeon).", "PBEsol+U single point (56 atoms, 6 k-points, spin-polarised): 4.0 min on 16 vCPUs (Intel Xeon).", "PBEsol+U search for the lowest filling of the orbitals (56 atoms, 6 k-points, spin-polarised, light settings): 6.1 min on 16 vCPUs (Intel Xeon).", "r²SCAN single point with independent-particle optics, 2 runs (56 atoms, 54 k-points, spin-polarised): 8.0 min (1 k-point for the optics, 186 empty bands) and 3.5 h (272 empty bands, k·p interpolation between the k-points) on 16 vCPUs (Intel Xeon).", "Together these used 86 vCPU-hours."]}}